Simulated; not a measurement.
{"formula": "La2ON", "space_group": "P-3m1", "property": "Bader charges", "method": {"name": "r²SCAN, with Bader's analysis of the density", "program": "our DFT code", "known_error": "In our tests on over 100 crystals, our DFT code's and VASP's mean charges of an element differed by 0.01 e in the median, and by about 0.3 e at most, in perchlorates, where our DFT code's match a calculation with all the electrons."}, "notes": ["A Bader charge is not an oxidation state: in a salt it's usually smaller, and in an alloy it also counts how the atoms share the space.", "Our own script averages the atoms' charges, and gives any maximum of the density on a bond between two like atoms of a non-metal or metalloid to those atoms.", "Electrons between the atoms, as in an electride, count as an atom's unless the density has a maximum there."], "structure": {"cell": {"a": 3.613, "c": 6.231}, "sites": [["La", "2d", "1/3", "2/3", 0.2566], ["O", "1a", 0, 0, 0], ["N", "1b", 0, 0, 0.5]], "relaxed_in": "r²SCAN", "starting_structure": "a calculated one from the Alexandria database"}, "values": {"mean_charges_e": {"La": 1.61, "O": -1.44, "N": -1.78}, "mean_basin_volumes_Å3": {"La": 20.8, "O": 13.9, "N": 15.0}}, "ground_state": {"method": "r²SCAN", "program": "our DFT code", "energy_above_hull_meV_per_atom": 91, "magnetic_order": "none"}, "notes_on_the_results": {"notes": ["The remaining notes are on the crystal's structure and ground state.", "The crystal lies 91 meV per atom above another structure of this formula, one from Alexandria in space group R-3m."]}, "run_times": {"this_property": ["Our DFT code, r²SCAN single point with Bader charges (4 atoms, 3,564 k-points): 39 s on 4 vCPUs (Intel Xeon)."]}}